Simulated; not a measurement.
{"material": "amorphous SiO₂/largely crystalline HfO₂ with an oxide layer of Dy, at 3.6×10¹⁴ cations/cm²", "family": "thinner and thicker dipole layers between amorphous silica and largely crystalline hafnia", "design": {"dopant": "Dy", "codopant": null, "share": 50, "cations": 4}, "added_cations_1e14_per_cm2": {"Dy": 3.63}, "method": "Learned potentials made this structure. NEP89 quenched the two films, and PET-MAD relaxed them, and then, with every mass set to 25 u, melted the middle of the stack at 5000 K, held it at 3200 K for 4.5 ps, cooled it to 1400 K in 9 ps and then to 100 K, and relaxed it. r²SCAN in our DFT code at 500 eV (PAW, Γ point, dipole correction) then relaxed it for up to 12 steps, towards 0.12 eV/Å. Atoms tagged 0 stayed where the potentials put them, and those tagged 2 moved as one body. The undoped stacks' and crystalline oxides' values were calculated beforehand in our DFT code, with the same PAW files. A threshold shift is the vacuum step of a blank, which is the same stack with a layer of HfO₂, less this stack's. The learned potential is poor for open 4f shells, so it melted Y in place of Dy, and only the DFT relaxation tells the two apart. There Dy is trivalent, with its 4f electrons held in the core, so their levels are left out of the gap. The blank's layer has as many cations as this one. What HSE06 adds to the blank is taken from a blank with eight. No cell was tested for whether bonds still join the silica to the hafnia.", "check_against_measurements": "At this dose the method failed its check. With La, Al and Y, mean shifts from the blank were 0.165 V off, where predicting no shift gives 0.166, though the three came out in the measured order. From the stack with no layer, which wasn't the check's zero, they were 0.05 V off. The measured values were interpolated or scaled from other doses, and the other elements and quantities are unchecked at this one. Measured with Dy alone, in other stacks: about −0.25 V from a 1 nm cap, of which an unknown share reached the interface (Van Elshocht et al., Journal of Vacuum Science and Technology B 27, 209, 2009).", "limits": "There is no silicon channel, gate metal or fixed charge, and the layer was put at the interface by hand. The potentials have no explicit long-range electrostatics. PET-MAD's energies favour large dipoles more than r²SCAN's do, so it probably exaggerates differences between layers. The slab's free faces can set its gap. The melt's height is fixed by an assumed volume for each oxide, which the added thickness mostly repeats.", "note": "This is one small glass. Its step scatters from glass to glass by 0.6 to 1.2 V, depending on the layer, so only the mean of many is a prediction. A state's shares are as our DFT code divides it among the atoms, and another division would give other shares.", "caution": "Some of these results are doubtful; see the notes after them.", "zero_of_the_shifts": "The blank only adds HfO₂ to HfO₂, which should shift nothing, yet its vacuum step lies 0.21 ± 0.05 V from that of the stack with no layer, for an unknown cause. So the zero of these shifts is unsure by about that much, and those from the blank were mostly more negative than the measured ones. This layer's mean shift is negative from the blank and positive from the stack with no layer, so the calculation doesn't show which way it moves a threshold.", "threshold_shift_of_all_cells_V": {"mean": -0.096, "standard_error": 0.072, "cells": 127, "mean_from_the_stack_with_no_layer": 0.116}, "r2SCAN": {"vacuum_step_hafnia_less_silica_eV": -1.661, "slab_gap_eV": 4.275, "highest_filled_state_shares": {"O": 0.95, "Si": 0.02, "Hf": 0.01, "Dy": 0.01}, "lowest_empty_state_shares": {"O": 0.39, "Si": 0.0, "Hf": 0.61, "Dy": 0.0}, "threshold_shift_V": 0.412, "largest_force_left_eV_per_angstrom": 0.058, "dopants": {"Dy": {"effective_coordination_number": 5.53, "oxygen_bond_angstrom": 2.275, "share_of_its_oxygens_on_Si": 0.32, "share_of_its_oxygens_on_Hf": 0.84}}, "Si_O_Si_bridges": 42, "oxygens_on_one_Si": 12, "O_O_bonds": 0}, "structure_from_the_learned_potentials": {"cell_angstrom": [10.5, 10.5, 28.0], "elements": "O O O O O O O O O O Si O O Si O Si O Si Si Si O O Si O Si Si O O O O O O O O O Si Si Si Si O O O O Si Si Si Si O O O O O O Si O Si Si Si O Si Si O O O Si O O O O O O O Hf O O Hf O O O Hf Hf O Hf O Hf Hf Hf Hf O Hf O O Hf O O O Hf Hf Hf O O O O O O O O O O O O Hf Hf O Hf Hf O O O Hf O O Hf O O O O O Hf O O O O O O Hf O O Hf O O O O Hf O O Dy Dy O O Dy Dy O O", "tags": "0000001010011001100101110011100000010111111100110101001010111010101111111112112222111122112121221122222111122212112212111111212121221221221122221111111111", "positions_angstrom": [[5.554, 1.892, 6.274], [6.562, 4.452, 5.766], [10.26, 9.547, 7.712], [0.335, 1.472, 8.83], [4.855, 10.169, 7.639], [3.696, 0.195, 5.298], [5.971, 2.66, 14.636], [0.95, 10.071, 5.385], [9.991, 5.501, 12.353], [6.982, 8.707, 7.74], [5.445, 3.518, 6.569], [0.809, 6.353, 15.556], [5.963, 9.502, 9.995], [2.313, 3.588, 6.202], [0.058, 5.784, 7.977], [3.388, 7.609, 9.516], [1.966, 6.151, 12.707], [0.138, 5.9, 6.363], [1.889, 1.726, 8.434], [5.256, 6.228, 11.283], [4.656, 7.613, 8.544], [2.183, 6.997, 8.651], [9.837, 5.675, 15.605], [7.722, 3.646, 9.894], [2.177, 0.62, 5.758], [10.296, 10.442, 9.04], [8.113, 3.807, 12.543], [2.48, 10.429, 12.12], [8.222, 1.574, 11.482], [8.821, 9.131, 5.681], [3.919, 3.954, 6.111], [5.776, 3.847, 8.158], [0.394, 7.495, 6.013], [2.238, 0.575, 7.367], [6.264, 9.827, 5.498], [6.102, 9.15, 11.565], [7.304, 8.705, 6.126], [2.368, 10.366, 10.537], [0.923, 6.185, 9.268], [9.739, 4.804, 17.034], [8.989, 10.236, 9.97], [6.17, 5.638, 10.082], [3.303, 9.136, 10.016], [1.428, 2.491, 14.006], [7.601, 5.665, 6.209], [6.919, 4.729, 8.962], [8.756, 0.069, 11.545], [5.16, 9.969, 12.599], [7.612, 5.646, 7.831], [2.918, 2.506, 13.387], [9.173, 5.46, 5.762], [9.863, 10.365, 12.722], [2.057, 3.175, 7.75], [10.387, 9.056, 6.169], [0.926, 9.867, 10.042], [5.102, 0.3, 6.155], [7.398, 2.951, 11.356], [5.566, 8.991, 8.504], [1.267, 4.949, 10.306], [9.941, 0.246, 14.331], [9.587, 4.13, 13.052], [7.103, 7.134, 5.672], [3.782, 6.644, 10.734], [1.957, 2.213, 5.336], [0.857, 5.936, 11.606], [1.336, 4.87, 5.852], [6.003, 7.571, 11.795], [9.382, 4.391, 14.662], [0.283, 3.04, 12.951], [0.373, 7.114, 10.522], [2.724, 1.299, 9.779], [7.545, 9.66, 12.136], [4.684, 3.49, 13.343], [1.273, 1.739, 19.055], [8.662, 6.742, 15.415], [1.314, 7.233, 21.169], [4.809, 7.116, 19.123], [6.806, 9.375, 15.559], [8.313, 5.868, 22.645], [10.064, 4.568, 22.274], [4.816, 1.984, 21.172], [4.816, 5.865, 22.642], [10.214, 6.082, 18.594], [8.277, 6.61, 19.012], [3.395, 9.626, 13.692], [8.246, 8.346, 16.513], [6.562, 9.817, 22.272], [6.566, 4.572, 22.272], [4.384, 10.447, 15.195], [6.555, 0.537, 18.51], [6.562, 8.344, 20.88], [6.91, 4.331, 17.272], [1.313, 1.982, 21.174], [1.352, 7.17, 19.108], [1.312, 8.673, 22.695], [8.312, 0.615, 22.649], [4.981, 8.658, 16.231], [9.948, 0.548, 18.546], [10.062, 9.819, 22.272], [3.065, 3.094, 20.888], [10.064, 3.094, 20.886], [8.311, 8.674, 22.692], [4.817, 3.425, 22.699], [9.888, 9.505, 15.456], [8.64, 1.199, 14.649], [4.497, 4.827, 18.088], [4.867, 1.71, 19.056], [4.81, 0.615, 22.644], [10.064, 8.344, 20.882], [3.064, 8.346, 20.882], [10.065, 1.929, 17.107], [8.313, 7.232, 21.167], [3.113, 6.174, 18.538], [8.306, 1.67, 19.086], [4.813, 7.233, 21.168], [3.065, 4.568, 22.274], [1.427, 9.984, 17.763], [1.314, 5.864, 22.643], [3.066, 7.462, 16.865], [6.387, 5.871, 18.437], [8.319, 9.813, 18.07], [1.513, 4.759, 18.294], [1.167, 8.445, 16.428], [1.902, 8.711, 14.64], [8.314, 3.425, 22.699], [10.037, 7.73, 17.429], [10.061, 5.816, 20.687], [0.9, 1.002, 14.486], [8.314, 1.982, 21.174], [4.104, 4.497, 15.056], [1.313, 3.422, 22.702], [3.056, 0.567, 20.688], [6.628, 1.542, 16.86], [3.064, 5.817, 20.688], [10.059, 0.566, 20.689], [3.127, 0.611, 18.508], [4.813, 8.673, 22.695], [6.561, 0.567, 20.688], [1.26, 3.063, 17.287], [3.017, 2.074, 17.153], [1.311, 0.614, 22.646], [6.565, 5.817, 20.685], [6.566, 3.095, 20.885], [3.062, 9.82, 22.273], [5.875, 2.721, 11.816], [4.75, 9.897, 17.924], [8.271, 2.928, 16.222], [6.47, 0.567, 14.229], [6.436, 7.386, 17.058], [1.38, 3.431, 15.343], [4.978, 3.214, 16.678], [2.905, 6.262, 14.576], [4.964, 5.282, 12.537], [4.38, 7.917, 14.452]]}, "structure_after_r2SCAN": {"cell_angstrom": [10.5, 10.5, 28.0], "elements": "O O O O O O O O O O Si O O Si O Si O Si Si Si O O Si O Si Si O O O O O O O O O Si Si Si Si O O O O Si Si Si Si O O O O O O Si O Si Si Si O Si Si O O O Si O O O O O O O Hf O O Hf O O O Hf Hf O Hf O Hf Hf Hf Hf O Hf O O Hf O O O Hf Hf Hf O O O O O O O O O O O O Hf Hf O Hf Hf O O O Hf O O Hf O O O O O Hf O O O O O O Hf O O Hf O O O O Hf O O Dy Dy O O Dy Dy O O", "tags": "0000001010011001100101110011100000010111111100110101001010111010101111111112112222111122112121221122222111122212112212111111212121221221221122221111111111", "positions_angstrom": [[5.554, 1.892, 6.274], [6.562, 4.452, 5.766], [10.26, 9.547, 7.712], [0.335, 1.472, 8.83], [4.855, 10.169, 7.639], [3.696, 0.195, 5.298], [5.934, 2.816, 14.54], [0.95, 10.071, 5.385], [9.895, 5.648, 12.323], [6.982, 8.707, 7.74], [5.445, 3.518, 6.569], [0.78, 6.481, 15.442], [5.968, 9.563, 9.962], [2.313, 3.588, 6.202], [0.058, 5.784, 7.977], [3.368, 7.604, 9.494], [1.842, 6.523, 12.628], [0.138, 5.9, 6.363], [1.889, 1.726, 8.434], [5.18, 6.225, 11.232], [4.656, 7.613, 8.544], [2.109, 7.127, 8.627], [9.802, 5.806, 15.452], [7.707, 3.58, 9.84], [2.177, 0.62, 5.758], [10.296, 10.442, 9.04], [8.079, 3.81, 12.419], [2.441, 10.555, 12.089], [7.807, 1.449, 11.596], [8.821, 9.131, 5.681], [3.919, 3.954, 6.111], [5.776, 3.847, 8.158], [0.394, 7.495, 6.013], [2.238, 0.575, 7.367], [6.264, 9.827, 5.498], [6.09, 9.174, 11.521], [7.304, 8.705, 6.126], [2.369, 10.369, 10.516], [0.864, 6.297, 9.249], [9.684, 4.96, 16.894], [8.972, 10.373, 9.953], [6.207, 5.61, 10.134], [3.314, 9.084, 10.14], [1.352, 2.631, 13.883], [7.601, 5.665, 6.209], [6.919, 4.729, 8.962], [8.65, 0.069, 11.523], [5.212, 10.097, 12.525], [7.612, 5.646, 7.831], [2.837, 2.636, 13.271], [9.173, 5.46, 5.762], [9.803, 10.502, 12.661], [2.057, 3.175, 7.75], [10.387, 9.056, 6.169], [0.938, 9.845, 10.012], [5.102, 0.3, 6.155], [7.267, 2.959, 11.298], [5.566, 8.991, 8.504], [1.221, 5.124, 10.345], [9.898, 0.396, 14.259], [9.514, 4.232, 12.941], [7.103, 7.134, 5.672], [3.722, 6.49, 10.585], [1.957, 2.213, 5.336], [0.73, 6.159, 11.572], [1.336, 4.87, 5.852], [5.81, 7.623, 11.72], [9.298, 4.507, 14.545], [0.218, 3.158, 12.811], [0.19, 7.24, 10.423], [2.748, 1.279, 9.747], [7.603, 9.451, 12.054], [4.592, 3.609, 13.299], [1.242, 1.903, 18.894], [8.65, 6.899, 15.252], [1.288, 7.4, 20.997], [4.775, 7.284, 18.953], [6.78, 9.535, 15.448], [8.287, 6.034, 22.473], [10.038, 4.735, 22.102], [4.79, 2.151, 21.0], [4.79, 6.031, 22.47], [10.185, 6.237, 18.429], [8.246, 6.779, 18.85], [3.408, 9.74, 13.602], [8.22, 8.48, 16.37], [6.536, 9.984, 22.099], [6.54, 4.738, 22.1], [4.371, 10.596, 15.087], [6.533, 0.674, 18.347], [6.536, 8.511, 20.708], [6.879, 4.471, 17.159], [1.287, 2.149, 21.002], [1.333, 7.329, 18.931], [1.286, 8.84, 22.522], [8.286, 0.782, 22.477], [4.968, 8.795, 16.117], [9.915, 0.702, 18.38], [10.036, 9.985, 22.1], [3.039, 3.261, 20.716], [10.038, 3.261, 20.714], [8.285, 8.841, 22.52], [4.791, 3.591, 22.527], [9.86, 9.657, 15.368], [8.605, 1.347, 14.576], [4.483, 4.965, 17.987], [4.842, 1.883, 18.877], [4.784, 0.782, 22.472], [10.038, 8.511, 20.71], [3.038, 8.512, 20.71], [10.046, 2.076, 16.956], [8.287, 7.399, 20.995], [3.092, 6.308, 18.382], [8.284, 1.84, 18.913], [4.787, 7.4, 20.996], [3.039, 4.735, 22.102], [1.429, 10.13, 17.633], [1.288, 6.03, 22.471], [3.059, 7.588, 16.71], [6.357, 6.019, 18.293], [8.277, 9.968, 17.934], [1.482, 4.906, 18.143], [1.158, 8.574, 16.325], [1.898, 8.883, 14.565], [8.288, 3.592, 22.527], [9.997, 7.895, 17.305], [10.035, 5.982, 20.515], [0.845, 1.156, 14.4], [8.288, 2.148, 21.002], [3.997, 4.596, 15.015], [1.287, 3.589, 22.53], [3.03, 0.733, 20.516], [6.602, 1.677, 16.707], [3.038, 5.984, 20.516], [10.033, 0.733, 20.517], [3.1, 0.764, 18.347], [4.787, 8.839, 22.523], [6.535, 0.733, 20.516], [1.234, 3.212, 17.132], [2.973, 2.213, 16.987], [1.285, 0.781, 22.474], [6.539, 5.983, 20.512], [6.54, 3.262, 20.713], [3.036, 9.986, 22.1], [5.721, 2.929, 11.711], [4.731, 10.047, 17.794], [8.237, 3.082, 16.115], [6.458, 0.74, 14.128], [6.416, 7.516, 16.904], [1.29, 3.6, 15.193], [4.952, 3.334, 16.598], [2.885, 6.402, 14.456], [4.836, 5.425, 12.577], [4.368, 8.046, 14.343]]}, "notes_on_the_results": {"known_limit": "Where our DFT code holds a lanthanide's 4f shell in the core, it uses pslibrary's PAW files with an added f projector. That projector was set by agreement with VASP, so a repeat in VASP isn't wholly independent. "}, "run_times": ["melt and quench of 2 cells with the learned potential PET-MAD, 64 runs (154 atoms): 2,453 to 8,651 s each on 4 vCPUs (AMD EPYC, Intel Xeon).", "r²SCAN relaxation in our DFT code, 128 runs (154 atoms): 119 to 1,497 s each on 16 vCPUs (AMD EPYC, Intel Xeon).", "HSE06 single point in our DFT code, 4 runs (154 atoms): 420 to 805 s each on 16 vCPUs (AMD EPYC, Intel Xeon)."]}